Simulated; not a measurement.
{"formula": "Ba3Ge2Si", "space_group": "Pnma", "property": "electric field gradients and quadrupole couplings", "method": {"name": "r²SCAN", "program": "dft", "known_error": "In our tests on 74 crystals, 83 quadrupole couplings of various elements lay typically 10% from the measured ones, and within 25% four times in five, though small ones can be far off."}, "notes": ["The gradients are for atoms at rest. Vzz is the tensor's principal value of largest size. A coupling is the size of eQVzz/h, for the isotope's tabulated quadrupole moment Q (Stone, IAEA, INDC(NDS)-0833, 2021). A site's number counts its element's sites in the structure's order."], "caution": "Some of these results are doubtful; see the notes after them.", "structure": {"cell": {"a": 13.24, "b": 4.534, "c": 13.43}, "sites": [["Ba", "4c", 0.0871, 0.25, 0.116], ["Ba", "4c", 0.1868, 0.25, 0.7969], ["Ba", "4c", 0.392, 0.25, 0.0517], ["Ge", "4c", 0.2857, 0.25, 0.4813], ["Ge", "4c", 0.4468, 0.25, 0.815], ["Si", "4c", 0.1488, 0.25, 0.3565]], "relaxed_in": "r²SCAN", "starting_structure": "a calculated one from the Alexandria database"}, "values": {"sites": {"Ba1": {"Vzz_1e21_V_per_m2": 7.73, "asymmetry": 0.71, "Vzz_axis": "at 58° to its shortest bond (to Si)", "isotope": "137Ba", "quadrupole_coupling_size_MHz": 44.1, "highest_NQR_line_MHz": 23.8}, "Ba2": {"Vzz_1e21_V_per_m2": -7.15, "asymmetry": 0.13, "Vzz_axis": "towards a neighbouring Ge", "isotope": "137Ba", "quadrupole_coupling_size_MHz": 40.8, "highest_NQR_line_MHz": 20.4}, "Ba3": {"Vzz_1e21_V_per_m2": 15.3, "asymmetry": 0.3, "Vzz_axis": "at 22° to its shortest bond (to Ge)", "isotope": "137Ba", "quadrupole_coupling_size_MHz": 87.5, "highest_NQR_line_MHz": 44.4}, "Ge1": {"Vzz_1e21_V_per_m2": -10.9, "asymmetry": 0.68, "isotope": "73Ge", "quadrupole_coupling_size_MHz": 51.5, "highest_NQR_line_MHz": 8.26}, "Ge2": {"Vzz_1e21_V_per_m2": 14.3, "asymmetry": 0.74, "isotope": "73Ge", "quadrupole_coupling_size_MHz": 67.5, "highest_NQR_line_MHz": 10.7}, "Si": {"Vzz_1e21_V_per_m2": -3.91, "asymmetry": 0.58}}}, "ground_state": {"method": "r²SCAN", "program": "dft", "energy_above_hull_meV_per_atom": 73, "magnetic_order": "none"}, "notes_on_the_results": {"notes": ["At Ge1, Ge2 and Si, a coarser mesh of k-points may change the gradient by up to a quarter, or by 0.04 × 10²¹ V/m² where it is small."]}, "run_times": {"this_property": ["r²SCAN single point with electric field gradients, 2 runs (24 atoms): 23 s (108 k-points) and 49 s (264 k-points) on 16 vCPUs (Intel Xeon)."]}}